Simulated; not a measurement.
{"formula": "MnSn4Se5", "space_group": "I4", "property": "altermagnetism and spin splitting", "method": {"name": "r²SCAN+rVV10", "program": "dft", "known_error": "Its classing of a given order agreed with a second analysis for all 137 antiferromagnets in our tests, so it is as sure as the calculated order and structure."}, "notes": ["These values belong to the calculated collinear order, which may well not be the real one, and another order would have others.", "The values leave out spin–orbit coupling.", "The remaining notes are on the crystal's structure and ground state.", "A non-collinear magnetic order, of which none was calculated, may be lower.", "Without a U, the gap in r²SCAN+rVV10 of a compound with moments on an open d shell can be several times too narrow.", "r²SCAN+rVV10 can choose the wrong magnetic order, or give one to a crystal that really has none."], "structure": {"cell": {"a": 9.305, "c": 5.984}, "sites": [["Mn", "2a", 0, 0, 0], ["Sn", "8c", 0.1046, 0.2964, 0.5207], ["Se", "2a", 0, 0, 0.5521], ["Se", "8c", 0.098, 0.2738, 0.0426]], "relaxed_in": "r²SCAN+rVV10", "starting_structure": "a calculated one from the Alexandria database"}, "values": {"is_altermagnet": false, "largest_spin_moment_within_a_sphere_μB": 4.39}, "ground_state": {"method": "r²SCAN+rVV10", "program": "dft", "energy_above_hull_meV_per_atom": 63, "magnetic_order": "antiferromagnetic"}, "notes_on_the_results": {"notes": ["In the calculated order, spins are opposed in all of the Mn–Mn pairs at 5.98 Å and in half at 7.23 Å. The real crystal's pattern can be another.", "It isn't an altermagnet, since a translation takes one spin's atoms to the other's, which makes the two spins' bands the same at every k-point. None of the orders that were searched is one."]}}